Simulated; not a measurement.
{"formula": "Rb2AuCdO", "space_group": "P2_1/m", "property": "plasma frequency and Fermi velocity", "method": {"name": "r²SCAN+rVV10", "program": "The DFT code and BoltzTraP2 26.3.1", "known_error": "In our tests on 28 metals, its plasma frequencies missed the measured ones by 13% in the median and were mostly too high, most of all in the magnets Fe and FeSn, at 1.7 and 2.6 times the measured."}, "notes": ["BoltzTraP2 interpolated the bands from 578 irreducible k-points. The sums over the Fermi surface are at 300 K, without spin–orbit coupling. The plasma frequency is Drude's, unscreened. All electrons are taken to have one mean free path λ, which isn't calculated. Correlations that make electrons heavier are left out."], "caution": "Some of these results are doubtful; see the notes after them.", "values": {"plasma_frequency_eV": 2.95, "rms_fermi_velocity_1e5_m_per_s": 6.86, "resistivity_times_mean_free_path_1e-16_ohm_m2": 44.2, "lowest_plasma_frequency_eV": 0.75, "highest_plasma_frequency_eV": 4.99, "resistivity_times_mean_free_path_along_best_axis_1e-16_ohm_m2": 17.0, "resistivity_times_mean_free_path_along_worst_axis_1e-16_ohm_m2": 243}, "structure": {"cell": {"a": 7.224, "b": 4.807, "c": 7.997, "beta": 102.47}, "sites": [["Rb", "2e", 0.0917, 0.25, 0.3648], ["Rb", "2e", 0.2129, 0.25, 0.9729], ["Au", "2e", 0.6085, 0.25, 0.3362], ["Cd", "2e", 0.5622, 0.25, 0.6863], ["O", "2e", 0.8496, 0.25, 0.8043]], "relaxed_in": "r²SCAN+rVV10", "starting_structure": "a calculated one from the Alexandria database"}, "ground_state": {"method": "r²SCAN+rVV10", "program": "dft", "energy_above_hull_meV_per_atom": 78, "magnetic_order": "none"}, "notes_on_the_results": {"notes": ["The plasma frequency is 4.99 eV along b, 0.85 at 5° from c and 0.75 at 5° from the normal to the bc plane, with a root mean square of 2.95. On their own k-mesh, these sums have 0.19 states per eV and atom at the Fermi level.", "The resistivity times λ is 17.0 × 10⁻¹⁶ Ω m² along b, 200 at 14° from the normal to the ab plane and 243 at 14° from a, with a harmonic mean of 44.2.", "Its free electrons move almost only along one direction. Such a metal often opens a gap by a Peierls distortion, which needs a larger cell or less symmetry than the relaxation allows."]}, "run_times": {"this_property": ["r²SCAN+rVV10 single point with band energies, 5 runs (10 atoms, 168 k-points): from 9 s (bands at 84 k-points) to 22 s (bands at 320 k-points) on 16 vCPUs, summing to 72 s.", "BoltzTraP2, band interpolation and Boltzmann transport, 3 runs (10 atoms, 2 bands): from 2 s (84 irreducible k-points) to 3 s (578 irreducible k-points) on 4 vCPUs (AMD EPYC), summing to 8 s.", "Together these used 20 vCPU-minutes."]}}